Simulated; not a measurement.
{"formula": "CrNiSb2", "space_group": "P-3m1", "property": "magnetocrystalline anisotropy and orbital moments", "method": {"name": "r²SCAN with spin–orbit coupling, in the projected form, by second variation, summed by tetrahedra", "program": "dft", "known_error": "On 20 ferromagnetic metals in our tests, given their measured structures and orders, it had the measured easy direction for 16 and the anisotropy constant within a factor of two for 10, but another order can reverse its sign. r²SCAN has no unique form for spins that can tilt. On 60 random magnets with small cells, in the DFT code but with smearing, older PAW data and coarser k-meshes, the spin–orbit part in its multicollinear form, which we trust less, differed from the projected form's by a median of 21%, and had the other sign for 6. In the projected form, second variation came within 10% of self-consistent runs for 56 of the 58 of those that had both."}, "notes": ["The anisotropy is for 0 K, and includes the dipolar energy. We haven't tested the orbital moments against measurements.", "The remaining notes are on the crystal's structure and ground state.", "r²SCAN puts the magnetic metals Cr, Fe and Co too low in energy beside many of their compounds, so one that has been made can seem unstable, most of all where that element is among its competing phases.", "r²SCAN can give a metal moments that are too large, or that the real one lacks, and can choose the wrong order."], "structure": {"cell": {"a": 4.026, "c": 5.478}, "sites": [["Cr", "1a", 0, 0, 0], ["Ni", "1b", 0, 0, 0.5], ["Sb", "2d", "1/3", "2/3", 0.2815]], "relaxed_in": "r²SCAN", "starting_structure": "a calculated one from the Alexandria database"}, "values": {"anisotropy_constant_MJ_per_m3": -0.63, "anisotropy_energy_meV_per_magnetic_atom": -0.3, "easy_plane_at_right_angles_to": "c", "direction_is_clear_of_the_k_point_error": true, "orbital_moments_μB": {"spins along c": {"Cr": -0.011}, "spins along a": {"Cr": -0.006}}}, "ground_state": {"method": "r²SCAN", "program": "dft", "energy_above_hull_meV_per_atom": 44, "magnetic_order": "antiferromagnetic"}, "notes_on_the_results": {"notes": ["In the calculated order, spins are parallel out to 4.03 Å, and opposed in all of the Cr–Cr pairs at 5.48 Å and in all at 6.80 Å. The real crystal's pattern can be another.", "Spin–orbit coupling is added to the collinear state by second variation. In r²SCAN the spin moments within atomic spheres are Cr ±3.47, Sb ±0.10 μB.", "The spins lie in the plane at right angles to c. Along c they cost 0.302 meV per magnetic atom more, so K = −0.63 MJ/m³, to within about 0.03 from the k-points and how they are summed.", "In meV per magnetic atom, the energy along a less that along c is made of −0.209 from spin–orbit coupling in second variation with smearing, −0.007 from removing the smearing and −0.086 from the dipolar fields between the atoms (without a sample's shape). Half the change in each element's spin–orbit energy is Cr −0.036, Ni −0.193, Sb −0.020. That splits what two elements cause together equally between them, and would add up to the first part if second order were exact.", "Orbital moments are means over a site's atoms, projected on orthogonalised (Löwdin) atomic orbitals, in second variation, and positive where parallel to the atom's spin.", "The dipolar part is summed over the spin density of the run without spin–orbit coupling. It leaves out each atom's field on itself, taking an atom to be all the points that lie nearest to it. With touching spheres as the atoms, it would be −0.090 meV per magnetic atom, in place of −0.086.", "In its projected form, r²SCAN sees the spin density only along the direction that is being tested, so a tilt of the spins away from that direction has no exchange field.", "The finest k-mesh has 6,561 points. The directions' energies are summed on it by tetrahedra, which have no smearing but converge more slowly with the k-mesh. The density, the spin and orbital moments and the elements' shares have a Gaussian smearing of 0.1 eV. The PAW data and the cutoff, of 528 eV, are the defaults of the DFT code."]}, "run_times": {"this_property": ["r²SCAN single point (8 atoms, 243 k-points, spin-polarised): 48 s on 4 vCPUs (Intel Xeon).", "NumPy and SciPy, dipolar sum over the spin density: 8 s on 4 vCPUs (Intel Xeon).", "r²SCAN single point with force-theorem magnetic anisotropy, continued from the converged state, 2 runs (8 atoms, 243 k-points, spin-polarised): 5.4 min (1,944-point k-mesh for the non-self-consistent bands) and 8.5 min (6,561-point k-mesh for the non-self-consistent bands) on 4 vCPUs (Intel Xeon).", "Together these used 59 vCPU-minutes."]}}